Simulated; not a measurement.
{"formula": "Sc3Ni2CuZn3", "space_group": "P-62m", "property": "Bader charges", "method": {"name": "r²SCAN, with Bader's analysis of the density", "program": "our DFT code", "known_error": "In our tests on over 100 crystals, our DFT code's and VASP's mean charges of an element differed by 0.01 e in the median, and by about 0.3 e at most, in perchlorates, where our DFT code's match a calculation with all the electrons."}, "notes": ["A Bader charge is not an oxidation state: in a salt it's usually smaller, and in an alloy it also counts how the atoms share the space.", "Our own script averages the atoms' charges, and gives any maximum of the density on a bond between two like atoms of a non-metal or metalloid to those atoms.", "Electrons between the atoms, as in an electride, count as an atom's unless the density has a maximum there."], "structure": {"cell": {"a": 6.892, "c": 3.393}, "sites": [["Sc", "3f", 0.411, 0, 0], ["Ni", "2d", "1/3", "2/3", 0.5], ["Cu", "1a", 0, 0, 0], ["Zn", "3g", 0.7404, 0, 0.5]], "relaxed_in": "r²SCAN", "starting_structure": "a calculated one from the Open Quantum Materials Database"}, "values": {"mean_charges_e": {"Sc": 1.54, "Ni": -1.31, "Cu": -0.69, "Zn": -0.43}, "mean_basin_volumes_Å3": {"Sc": 11.1, "Ni": 19.5, "Cu": 15.9, "Zn": 17.1}}, "ground_state": {"method": "r²SCAN", "program": "our DFT code", "energy_above_hull_meV_per_atom": 15, "magnetic_order": "none"}, "run_times": {"this_property": ["Our DFT code, r²SCAN single point with Bader charges (9 atoms, 896 k-points): 41 s on 4 vCPUs (AMD EPYC)."]}}